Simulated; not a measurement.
{"material": "amorphous Hf₄₂Al₃₄Ta₂₄ oxide", "family": "optical oxide films and glasses", "design": {"base": "Hf", "second": "Ta", "second_percent": 24, "third": "Al", "third_percent": 34, "fourth": null, "fourth_percent": 0}, "nominal_atomic_percent": {"Al": 11.53, "Hf": 14.24, "O": 66.1, "Ta": 8.14}, "method": "One cell of this glass, which learned potentials quenched from the melt and DFT then relaxed. One cell's values scatter about the glass's. Springs kept the hot anions from pairing. So fast a quench leaves more disorder than a real glass has, and the composition may really crystallise or unmix. VASP then calculated the cells in r²SCAN+rVV10 at one k-point, without spin. A cell counts as relaxed if no force is over 0.15 eV/Å. A learned potential proposes how the ions follow a strain or a field, and directions in which it slides are pinned. That can leave one cell's modulus a fifth too high. The moduli are Voigt's averages, an upper bound. Neighbours are counted within 1.32 times the cation's usual distance to its three nearest anions, and their means are over the cations. The mean bond length averages each kind of bond's median. The formation energy is from the elements' crystals and molecules, whose runs had their own cutoff and k-meshes, with no correction. The electrons' responses are plain r²SCAN's. The spectrum is of independent electrons on a finer mesh, with the empty bands raised by HSE06's shift. Tauc's line is fitted where α is 30,000 to 200,000 per cm, and no gap is given where it ends well below the cells' lowest transitions. The index is at 633 nm, from ε∞ in a finite field, with that spectrum's dispersion.", "check_against_measurements": {"summary": "Against measurements on dense films and bulk glasses of oxides and oxynitrides, this method's mean error, and its root-mean-square error in a change, were: density 1% low and 5% (45 cases); Young's modulus 18% low and 21% (29 cases); index 1% high and 3% (34 cases); dielectric constant κ 3% low and 37% (76 cases); Tauc gap 13% low and 23% (31 cases, and 1 with no value). Over amorphous materials of all sorts, they were 1% high and 2% for 50 bond lengths, and 1% high and 13% for 53 coordination numbers. No formation energy or thermal conductivity was compared.", "properties": {"density": {"bar": "met", "least_change_taken_as_resolved": "12%"}, "Young's modulus": {"bar": "missed, with an error in a change of 21% (23% among films), against a bar of 11% and 64% for predicting no change", "least_change_taken_as_resolved": "26%"}, "refractive index": {"bar": "missed, with an error in a change of 4.1% among films, against a bar of 3.5% and 19% for predicting no change", "least_change_taken_as_resolved": "7%"}, "dielectric constant κ": {"bar": "missed, with an error in a change of 37% (45% among films), against a bar of 15% and 90% for predicting no change", "least_change_taken_as_resolved": "57%"}, "Tauc gap": {"bar": "missed, with an error in a change of 23%, against a bar of 9% and 39% for predicting no change", "least_change_taken_as_resolved": "26%"}, "mean bond length": {"bar": "missed, with an error in a change of 2.7% among films, against a bar of 2% and 22% for predicting no change", "least_change_taken_as_resolved": "4%"}, "mean coordination number": {"bar": "missed, with an error in a change of 13% (15% among films), against a bar of 10% and 69% for predicting no change", "least_change_taken_as_resolved": "17%"}}}, "atoms_in_the_cell": {"Al": 11, "Hf": 14, "O": 67, "Ta": 9}, "density_g_per_cm3": 7.114, "youngs_modulus_gpa": 129.848, "mean_coordination": 5.529, "mean_bond_length_angstrom": 1.991, "formation_energy_ev_per_atom": -3.358, "bulk_modulus_gpa": 111.176, "shear_modulus_gpa": 49.737, "failures": [], "structure_from_the_learned_potential": {"cubic_cell_side_angstrom": 10.886, "positions_angstrom": {"Al": [[9.846, 3.377, 10.035], [10.412, 2.09, 7.455], [1.226, 0.878, 9.887], [0.246, 9.335, 5.464], [9.263, 5.328, 4.16], [0.772, 0.05, 1.946], [10.765, 7.916, 2.757], [4.354, 8.646, 1.453], [1.146, 7.353, 7.832], [1.917, 6.317, 0.471], [0.846, 3.087, 1.519]], "Hf": [[0.336, 8.844, 10.852], [6.907, 9.386, 10.81], [9.558, 9.664, 8.155], [3.674, 10.286, 3.855], [5.054, 1.867, 5.45], [1.532, 1.772, 4.787], [2.984, 10.459, 7.122], [6.832, 0.311, 7.644], [1.619, 4.76, 6.099], [8.535, 6.652, 9.872], [3.657, 4.145, 3.615], [5.866, 1.015, 2.384], [8.875, 2.549, 1.927], [2.779, 7.316, 4.574]], "O": [[2.063, 6.833, 6.388], [9.539, 9.868, 4.847], [6.957, 5.823, 3.332], [10.673, 1.493, 1.858], [6.101, 8.049, 1.663], [1.605, 7.205, 9.756], [4.812, 1.924, 0.581], [2.404, 0.653, 8.628], [10.808, 8.475, 7.004], [1.816, 0.169, 3.34], [10.277, 3.749, 0.801], [3.27, 0.83, 5.408], [10.83, 10.416, 9.472], [7.94, 10.2, 9.304], [9.405, 0.596, 7.152], [4.959, 8.47, 7.933], [4.842, 9.129, 10.53], [1.775, 2.999, 3.037], [0.012, 2.209, 9.182], [6.189, 4.066, 9.698], [7.992, 1.059, 3.265], [8.354, 6.662, 7.725], [4.43, 6.064, 4.334], [10.504, 5.222, 5.421], [6.956, 0.187, 0.87], [3.343, 7.418, 0.564], [5.561, 0.144, 4.252], [8.106, 5.304, 5.537], [1.538, 10.435, 0.388], [9.325, 4.884, 9.279], [2.038, 5.426, 4.163], [8.473, 2.415, 10.608], [8.498, 8.186, 0.667], [3.42, 8.406, 2.97], [7.206, 1.355, 5.937], [1.857, 4.604, 0.736], [3.364, 9.071, 5.466], [6.866, 2.771, 1.67], [5.551, 3.855, 4.823], [10.62, 9.466, 1.886], [4.212, 4.391, 1.694], [7.785, 5.678, 0.662], [3.635, 3.616, 9.578], [2.431, 8.743, 8.203], [5.911, 5.713, 7.125], [3.157, 4.766, 7.366], [9.16, 3.335, 7.285], [5.001, 0.188, 7.024], [9.172, 3.933, 3.198], [2.94, 3.252, 5.309], [6.333, 7.563, 5.492], [5.211, 2.924, 7.222], [0.323, 5.679, 7.728], [6.26, 1.292, 9.218], [4.456, 2.176, 3.383], [0.817, 8.195, 4.208], [1.138, 10.733, 6.055], [4.519, 10.381, 1.976], [1.85, 2.088, 0.344], [6.887, 7.644, 9.439], [9.975, 8.003, 9.453], [4.318, 6.241, 9.234], [0.819, 2.799, 6.491], [10.285, 1.692, 4.687], [7.624, 9.311, 7.059], [0.631, 7.192, 1.312], [9.327, 6.892, 3.119]], "Ta": [[6.173, 5.629, 5.1], [6.56, 7.721, 7.359], [6.559, 2.499, 10.577], [4.754, 4.428, 8.18], [9.446, 5.16, 7.132], [3.418, 3.244, 0.426], [3.716, 7.907, 9.467], [7.605, 6.916, 1.967], [8.804, 0.693, 4.93]]}}, "structure_relaxed_by_dft": {"cubic_cell_side_angstrom": 10.866, "positions_angstrom": {"Al": [[9.832, 3.368, 10.008], [10.391, 2.066, 7.431], [1.206, 0.846, 9.861], [0.248, 9.322, 5.45], [9.24, 5.323, 4.151], [0.766, 0.043, 1.946], [10.752, 7.901, 2.776], [4.356, 8.628, 1.444], [1.138, 7.335, 7.812], [1.908, 6.304, 0.477], [0.836, 3.076, 1.519]], "Hf": [[0.253, 8.808, 10.849], [6.894, 9.379, 10.802], [9.519, 9.611, 8.13], [3.689, 10.269, 3.843], [5.061, 1.878, 5.45], [1.544, 1.753, 4.781], [3.023, 10.43, 7.106], [6.844, 0.343, 7.648], [1.611, 4.742, 6.09], [8.483, 6.618, 9.836], [3.663, 4.14, 3.613], [5.884, 1.012, 2.385], [8.851, 2.552, 1.912], [2.785, 7.307, 4.578]], "O": [[2.101, 6.795, 6.4], [9.519, 9.827, 4.825], [6.955, 5.815, 3.31], [10.647, 1.486, 1.865], [6.113, 8.053, 1.638], [1.573, 7.198, 9.757], [4.819, 1.904, 0.592], [2.387, 0.633, 8.603], [10.781, 8.442, 6.969], [1.825, 0.164, 3.325], [10.259, 3.748, 0.792], [3.286, 0.821, 5.396], [10.779, 10.378, 9.455], [7.909, 10.185, 9.283], [9.381, 0.577, 7.126], [4.919, 8.537, 7.925], [4.825, 9.132, 10.52], [1.807, 2.979, 3.007], [10.858, 2.179, 9.16], [6.23, 4.132, 9.647], [7.985, 1.065, 3.244], [8.292, 6.631, 7.709], [4.428, 6.063, 4.295], [10.484, 5.219, 5.409], [6.991, 0.199, 0.875], [3.343, 7.394, 0.566], [5.577, 0.142, 4.254], [8.082, 5.298, 5.521], [1.5, 10.379, 0.385], [9.314, 4.87, 9.248], [2.041, 5.415, 4.162], [8.447, 2.431, 10.591], [8.532, 8.173, 0.638], [3.427, 8.386, 2.961], [7.201, 1.371, 5.923], [1.85, 4.585, 0.73], [3.377, 9.052, 5.461], [6.846, 2.796, 1.673], [5.539, 3.859, 4.812], [10.581, 9.449, 1.92], [4.202, 4.383, 1.692], [7.78, 5.659, 0.662], [3.684, 3.588, 9.61], [2.396, 8.725, 8.174], [5.856, 5.731, 7.094], [3.108, 4.684, 7.405], [9.136, 3.305, 7.253], [5.011, 0.229, 7.023], [9.163, 3.926, 3.195], [2.937, 3.236, 5.296], [6.332, 7.57, 5.475], [5.246, 2.948, 7.208], [0.317, 5.666, 7.712], [6.251, 1.329, 9.214], [4.466, 2.164, 3.385], [0.839, 8.176, 4.216], [1.155, 10.713, 6.03], [4.535, 10.36, 1.973], [1.814, 2.051, 0.333], [6.844, 7.652, 9.419], [9.93, 7.961, 9.401], [4.284, 6.257, 9.166], [0.812, 2.782, 6.471], [10.275, 1.671, 4.675], [7.593, 9.302, 7.048], [0.631, 7.176, 1.334], [9.321, 6.883, 3.132]], "Ta": [[6.155, 5.644, 5.076], [6.511, 7.728, 7.36], [6.532, 2.553, 10.562], [4.744, 4.432, 8.182], [9.413, 5.135, 7.113], [3.395, 3.195, 0.463], [3.675, 7.918, 9.458], [7.618, 6.916, 1.963], [8.785, 0.679, 4.919]]}}, "run_times": ["melt and quench on the learned potential PET-MAD-S 1.6 (with VASP's single points, to correct its pressure), 6 runs (100 to 103 atoms): 6,403 to 7,068 s each on 4 vCPUs (AMD EPYC).", "r²SCAN+rVV10 relaxation in VASP, 6 runs (100 to 103 atoms): 319 to 716 s each on 16 vCPUs (AMD EPYC, Intel Xeon).", "r²SCAN response to a field in VASP, 4 runs (100 to 103 atoms): 812 to 1,871 s each on 16 vCPUs (AMD EPYC, Intel Xeon).", "r²SCAN+rVV10 force constants in VASP, 4 runs (100 to 103 atoms): 735 to 904 s each on 16 vCPUs (AMD EPYC).", "r²SCAN+rVV10 elastic constants in VASP, 5 runs (100 to 103 atoms): 893 to 1,681 s each on 16 vCPUs (AMD EPYC).", "HSE06 levels in VASP, 4 runs (100 to 103 atoms): 179 to 227 s each on 16 vCPUs (AMD EPYC, Intel Xeon).", "r²SCAN optical spectrum in VASP, 4 runs (100 to 103 atoms): 472 to 855 s each on 16 vCPUs (AMD EPYC, Intel Xeon).", "r²SCAN+rVV10 elastic constants in VASP, with no result: 993 s on 16 vCPUs (AMD EPYC)."]}